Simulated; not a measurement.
{"formula": "Sc5Rh4Si10", "space_group": "P4/mbm", "property": "surface energy and work function", "of": {"face": "(2 2 1)", "terminations": ["2 Si, with Sc at 0.09 Å beneath it as cut", "ScSi4, with 3 Si at 0.22 Å beneath it as cut"]}, "method": {"name": "r²SCAN on a slab", "program": "dft", "known_error": "In our r²SCAN tests, work functions were 0.2 eV too low on average and up to 0.7 (37 faces of 16 crystals), and five elements' mean surface energies within 21% of measurement; compounds' are untested."}, "notes": ["The surface stress is rough: in our test on one face of a metal, it went from 0.8 to 1.9 N/m with the mesh and the thickness.", "The cut breaks 23.1 Sc–Si (2.77 to 3.22 Å), 9.6 Sc–Rh (2.94 to 3.14 Å), 6.7 Rh–Si (2.33 to 2.45 Å), 3.4 Sc–Sc (3.63 to 3.70 Å) and 1.4 Si–Si (2.30 to 2.36 Å) bonds per nm², for the two new faces together.", "The slab's two sides differ, so its energy and stress are their means, and any pair of numbers is in the order of the terminations.", "The slab is bare and stoichiometric. A learned potential (PET-OMat) chose its cut and starting positions, from which r²SCAN relaxed it, with its middle held. A reconstruction may have been missed, and no other thickness was tried."], "values": {"mean_surface_energy_J_per_m2": 1.54, "work_function_eV": [4.01, 4.24], "mean_tensile_surface_stress_averaged_over_directions_N_per_m": 1.1, "outer_atoms_move_out_from_slab_middle_A": [{"Si": -0.23}, {"Si": 0.0, "Sc": -0.22}]}, "structure": {"cell": {"a": 12.341, "c": 4.044}, "sites": [["Sc", "2a", 0, 0, 0], ["Sc", "4h", 0.1137, 0.6137, 0.5], ["Sc", "4h", 0.3256, 0.8256, 0.5], ["Rh", "8i", 0.0205, 0.2458, 0], ["Si", "4g", 0.4341, 0.9341, 0], ["Si", "8i", 0.1637, 0.7992, 0], ["Si", "8j", 0.0039, 0.1537, 0.5]], "relaxed_in": "r²SCAN", "starting_structure": "a calculated one from the Materials Project", "slab": {"atoms": 152, "thickness_A": 11.9, "surface_cell": {"a": 14.76, "b": 14.76, "gamma": 72.5}}}, "ground_state": {"method": "r²SCAN", "program": "dft", "energy_above_hull_meV_per_atom": 32, "magnetic_order": "none"}, "notes_on_the_results": {"notes": ["Another cut of this face gives 1.54 J/m², as the mean of its two sides."]}, "run_times": {"this_property": ["The learned potential PET-OMat, first guess at the structure, which DFT may not use (38 atoms): 12 s on 4 vCPUs (AMD EPYC).", "The learned potential PET-OMat, screening and relaxations of candidate slabs, 4 runs: from 77 s (at most 112 atoms, 1 face) to 3.5 min (at most 200 atoms, 5 faces) on 16 vCPUs, summing to 9.2 min.", "r²SCAN relaxation in a fixed cell, 6 runs (cell with vacuum): from 54 s (38 atoms, 27 k-points, 8 steps) to 9.1 min (152 atoms, 9 k-points, 7 steps) on 16 vCPUs, summing to 22 min.", "r²SCAN single point, 10 runs: from 45 s (38 atoms, 448 k-points) to 5.0 min (152 atoms, 16 k-points, cell with vacuum) on 16 vCPUs (AMD EPYC), summing to 18 min.", "Together these used 13 vCPU-hours.", "These runs were for 6 cuts of its faces together."]}}